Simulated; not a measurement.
{"step": "Al(C2H5)Cl* → Al(C2H5)* + Cl*", "face": "θ-CuAl₂(001)", "about": "Part of a network of reactions for the thermal atomic layer deposition of CuAl2 on itself. The slab was cut from the crystal at rev-vdW-DF2's lattice (a = 6.044, c = 4.870 Å), and is 7.1 Å thick, with its lowest 55% of atoms held and Al outermost. In rev-vdW-DF2 it had the lowest surface energy of 29 endings of 9 low-index faces that aren't polar, each in its smallest cell, at chemical potentials midway between those of the film's equilibria with its two neighbouring solids. In rev-vdW-DF2's tests of this slab with Cl, CO and an adatom, a finer k-mesh than the energies' moved an energy of adsorption by up to 0.07 eV (5.8%), a wider cell (where the site was the same) by 0.02 eV (1.8%), and more held layers by 0.10 eV (8.0%), where the percentages are of those energies' mean size. The film is taken to be this form of the crystal, though it may grow in another, or be amorphous.", "method": "Plane-wave PAW DFT in our DFT code. rev-vdW-DF2 made the structures and vibrations, from starts that learned potentials proposed, and r²SCAN+rVV10, optB88-vdW and RPBE are single points on those structures. optB88-vdW is close kin to rev-vdW-DF2, so their agreement shows little, and RPBE has no dispersion, so it binds large fragments too weakly. A star marks what is adsorbed. Each fragment is alone in its cell on a clean face, where a film that grows is crowded and rough. Energies are electronic, with no zero-point energy unless they say so. The slab is Al64Cu24, with its lowest 48 atoms held, in a cell of 1.46 nm² by 25 Å, with a dipole correction. Its k-mesh is 3×3 for structures and 3×3 for energies, which are extrapolated from a Gaussian smearing of 0.2 eV. Each energy had a search for lower electronic states. rev-vdW-DF2's also tested for a magnet, and the other methods have spin only where it found one. Wavenumbers are with the slab held still, so by the reduced mass the stretch of a bond to one of its atoms is too low, by up to about half where that atom is much the lighter. Reactants and products are each at their lowest found, and apart, from runs that aren't among those timed here. Atoms count as bonded within 1.22 times the sum of their covalent radii plus 0.1 Å, and hollows of different stacking aren't told apart.", "search": "The learned potential PET-MAD began 18 scans and 40 guesses with the bonds half made, and refined the lowest, which it also tried at 24 other places. Another learned potential climbed from 32 copies of the lowest tops. DFT tried 5 of the lowest paths, and a lower one may exist. Moves between sites and conformers are taken to be faster than the step. One calculator jumped between all these structures, which is the likely cause of any warning on its trajectory's energy.", "known_errors": ["Against 15 barriers of small molecules on Ru, Rh, Ir and NiAl, derived from measurements (three are those of functionals that match molecular beams, one of them RPBE), the mean absolute error was 0.41 eV (46% of the mean size) in rev-vdW-DF2, 0.50 (55%) in r²SCAN+rVV10, 0.35 (39%) in optB88-vdW and 0.16 (18%) in RPBE. On average rev-vdW-DF2 put the 7 from the gas 0.56 eV (77%) too low, the 5 splittings on the surface 0.29 eV (31%) too low and the 3 recombinations 0.28 eV (22%) too high. In rev-vdW-DF2, 29 differences between them of over 0.2 eV (0.87 on average) were 58% off, and 86% had the right sign. So rev-vdW-DF2 missed our pass mark (0.2 eV and 25%, with differences under 50% off and 85% right in sign). RPBE met it. Trends between faces are barely tested. No measured case had a halogen, a precursor or a large ligand, or was on Mo or a silicide.", "In all 26 whole reactions that were checked against tabulated enthalpies (of metal halides, carbonyls and RuO₄), all four methods put the way from the gaseous precursor to the film too far uphill, by a mean 1.6 to 1.9 eV a molecule (47% to 57% of the mean size). Their spread doesn't show this error, and how it's shared among the steps is unknown.", "A random 162 steps were searched again on PET-MAD alone, about three times as hard and from another seed. In rev-vdW-DF2 its top was over 0.1 eV lower (about 14% of a typical barrier) in 24, and that much higher in 11. Only 10 of the lower ones were converged saddles that lead to the products, and those were at most 0.5 eV lower.", "As a test of the program alone, VASP made r²SCAN+rVV10 single points on the same structures for 1099 steps of smaller fragments without spin. Its barriers differed from our DFT code's by a mean 0.004 eV (0.6% of their mean size), and by at most 0.03."], "outcome": "The top is a saddle that was converged on DFT's forces, with a negative curvature along its mode. DFT relaxations from its two sides gave the structures before and after it. Those could stop at 0.05 eV/Å, so either may be a shelf and no true minimum.", "top_above_the_reactants_eV": {"rev-vdW-DF2": 0.44, "r²SCAN+rVV10": 0.56, "optB88-vdW": 0.46, "RPBE": 0.35, "range": "0.21 eV, 46% of their mean size (0.12 eV without RPBE)"}, "reaction_energy_eV": {"rev-vdW-DF2": 0.23, "r²SCAN+rVV10": 0.22, "optB88-vdW": 0.32, "RPBE": 0.18, "range": "0.14 eV, 59% of their mean size (0.10 eV without RPBE)", "signs": "agree"}, "rates": {"about": "By transition-state theory, at kT/h over the highest in free energy of the top and the two sides, with no tunnelling, diffusion or count of equivalent paths. Where two fragments meet, a constant is per site, and is to be multiplied by both coverages. The adsorbate's atoms vibrate harmonically on a rigid slab, with imaginary modes and those under 50 cm⁻¹ raised to that, which understates the entropy of what is loosely bound.", "°C": [200, 300, 400], "forward": {"rev-vdW-DF2_zero_point_change_to_the_top_eV": -0.02, "rev-vdW-DF2_prefactor_over_the_top_at_300_°C_per_s": "1.1e+13", "log10_rate_constant_per_s": {"rev-vdW-DF2": [8.6, 9.4, 9.9], "r²SCAN+rVV10": [7.3, 8.3, 9.0], "optB88-vdW": [8.3, 9.2, 9.8], "RPBE": [9.5, 10.1, 10.6], "range": [2.2, 1.8, 1.6], "range_without_RPBE": [1.3, 1.1, 0.9]}}, "backward": {"rev-vdW-DF2_zero_point_change_to_the_top_eV": 0.0, "rev-vdW-DF2_prefactor_over_the_top_at_300_°C_per_s": "1.9e+12", "log10_rate_constant_per_s": {"rev-vdW-DF2": [10.1, 10.5, 10.8], "r²SCAN+rVV10": [8.7, 9.3, 9.8], "optB88-vdW": [10.8, 11.0, 11.2], "RPBE": [10.5, 10.8, 11.0], "range": [2.1, 1.7, 1.4], "range_without_RPBE": [2.1, 1.7, 1.4]}}}, "in_rev-vdW-DF2": {"apart": {"Al(C2H5)Cl*": "Al to 2 Al; Cl to 1 Al", "Al(C2H5)*": "Al to 4 Al and 1 Cu", "Cl*": "Cl to 1 Al"}, "along_the_path": {"before": {"eV_against_the_top_on_the_structures_mesh": -0.13, "parting_Al1–Cl9_Å": 2.38, "bonded": "Al to 2 Al; Cl to 1 Al"}, "top": {"eV_against_the_top_on_the_structures_mesh": 0.0, "parting_Al1–Cl9_Å": 3.17, "bonded": "Al to 3 Al; Cl to 1 Al"}, "after": {"eV_against_the_top_on_the_structures_mesh": -0.06, "parting_Al1–Cl9_Å": 4.22, "bonded": "Al to 3 Al; Cl to 1 Al"}}, "at_the_top": {"bonds_to_the_slab_Å": {"Al1–Al(s)": [2.57, 2.6, 2.93], "Cl9–Al(s)": [2.23]}, "own_bonds_Å": {"Al1–C2": 1.98, "C2–H3": 1.1, "C2–H4": 1.1, "C2–C5": 1.54, "C5–H6": 1.1, "C5–H7": 1.1, "C5–H8": 1.1}, "bader_charge_e": "not given, as its basins were doubtful", "work_function_eV": {"clean": 4.06, "with_it": 4.34}, "largest_move_of_a_slab_atom_Å": 0.53, "wavenumbers_cm-1": "54i 12 39 57 72 83 154 178 210 252 266 582 584 890 925 977 1149 1206 1362 1394 1441 1450 2921 2928 2964 2975 2985", "structure_Å": "Al1 0.00 0.00 2.07; C2 0.45 0.19 3.99; H3 0.51 -0.82 4.43; H4 -0.41 0.69 4.48; C5 1.75 0.98 4.22; H6 1.98 1.08 5.29; H7 2.61 0.48 3.75; H8 1.69 1.99 3.80; Cl9 -3.10 -0.51 2.53; Al(s) 2.08 -0.28 0.03; Al(s) -0.68 -1.61 0.18; Al(s) 0.10 1.86 0.27; Al(s) -3.66 -0.46 0.37"}}, "run_times": ["a search for a fragment's poses with the learned potential PET-MAD (97 atoms): 1,067 s on 16 vCPUs (AMD EPYC).", "a search for a step's saddles with the learned potential PET-MAD (97 atoms): 842 s on 16 vCPUs (AMD EPYC).", "rev-vdW-DF2 search for a saddle and its ends in our DFT code, with the learned potential PET-MAD choosing the steps, 2 runs (97 atoms): 882 to 2,233 s each on 16 vCPUs (AMD EPYC, Intel Xeon).", "rev-vdW-DF2 relaxation of a slab in our DFT code (88 atoms): 45 s on 16 vCPUs (AMD EPYC).", "rev-vdW-DF2 single point on a slab in our DFT code, with a search for lower electronic states, 3 runs (88 to 97 atoms): 29 to 391 s each on 16 vCPUs (AMD EPYC).", "r²SCAN+rVV10 single point on a slab in our DFT code, with a search for lower electronic states, 2 runs (88 to 97 atoms): 112 to 223 s each on 16 vCPUs (AMD EPYC).", "optB88-vdW single point on a slab in our DFT code, with a search for lower electronic states, 2 runs (88 to 97 atoms): 32 to 76 s each on 16 vCPUs (AMD EPYC).", "RPBE single point on a slab in our DFT code, with a search for lower electronic states, 2 runs (88 to 97 atoms): 34 to 35 s each on 16 vCPUs (AMD EPYC).", "searches for saddles and their ends with a learned potential, and not DFT (97 atoms): 21 s on one shared H100.", "rev-vdW-DF2 force constants of an adsorbate by finite differences in our DFT code, 2 runs (97 atoms): 920 to 1,389 s each on 16 vCPUs (AMD EPYC)."]}